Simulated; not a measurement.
{"formula": "Sb2Se3", "space_group": "Fdd2", "property": "electronic permittivity and Born charges", "method": {"name": "HSE06 perturbation theory, with the ions held, on the structure from r²SCAN+rVV10", "program": "dft", "known_error": "In our tests of HSE06 on 19 crystals without moments, the electronic permittivity was typically 2% from the measured one, and at worst 35% too low."}, "notes": ["The remaining notes are on the crystal's structure and ground state.", "The ground state's two gaps alone don't show whether spin–orbit coupling has inverted the bands.", "With spin–orbit coupling a gap in r²SCAN+rVV10 is usually too narrow, unless the bands are inverted, so it needn't be nearer the real one than the gap without."], "caution": "Some of these results are doubtful; see the notes after them.", "values": {"electronic_permittivity": null, "refractive_index": null, "principal_refractive_indices": null, "birefringence": null, "reflectance_below_the_gap": null, "electronic_polarisability_Å3_per_formula_unit": null, "electronic_permittivity_tensor": null, "born_charges_e": null}, "structure": {"cell": {"a": 12.58, "b": 13.102, "c": 6.902}, "sites": [["Sb", "16b", 0.1213, 0.1967, 0], ["Se", "8a", 0, 0, 0.0743], ["Se", "16b", 0.0502, 0.1352, 0.6148]], "relaxed_in": "r²SCAN+rVV10", "starting_structure": "a calculated one from the Alexandria database"}, "ground_state": {"method": "r²SCAN+rVV10", "program": "dft", "energy_above_hull_meV_per_atom": 107, "magnetic_order": "none"}, "notes_on_the_results": {"notes": ["The numbers that follow are only as calculated, and are too unsure to count as results. The response to a field didn't converge with the k-points of our usual mesh, and no finer one was run. The DFT code puts the error of ε∞ at 3.9.", "Electronic permittivity ε∞, with the ions held: 19.41 along a, 28.80 along b and 10.56 along c, with a mean of 19.59. Well below the gap and above the vibrations, the mean gives a refractive index of 4.426, and the birefringence is 2.118.", "Born charges in e, as means over directions: Sb +5.41 (principal values +2.52, +3.72 and +9.99), Se1 −4.53 (principal values −7.75, −3.09 and −2.75), Se2 −3.15 (principal values −4.96, −3.30 and −1.17).", "Where the gap without exact exchange is narrow or closed, as it is here, HSE06's electronic permittivity can be far off.", "Spin–orbit coupling may invert the bands, and these values, which leave it out, could then be far off.", "The structure's stability wasn't tested in HSE06. In r²SCAN+rVV10 a vibration at Γ is imaginary, at 59i cm⁻¹.", "The remaining notes are on the crystal's structure and ground state.", "The crystal lies 107 meV per atom above another structure of this formula, a measured one (COD 1537807) in space group Pnma, whose strongest bonds, judged by their lengths, form chains.", "In r²SCAN+rVV10, a gap as narrow as this crystal's is often half the real one, or less."]}, "run_times": {"this_property": ["HSE06 single point (10 atoms, 32 k-points): 32 s on 16 vCPUs (AMD EPYC).", "HSE06 DFPT permittivity and Born charges with their ground state (10 atoms, 32 k-points, 192-point k-mesh for the field's response in a reduced basis, 2×2×2 k-mesh for the exact exchange in that response): 36 min on 32 vCPUs (Intel Xeon).", "Together these used 20 vCPU-hours."]}}